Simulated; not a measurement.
{"series": "infrared bands: on bare β-Si₃N₄(0001): HfL₄ dissociates at its bond to L", "what_changes": "the ligand L", "about": "These values are gathered from the members' own records, and the series may have further members that aren't given here. A pair of members is compared in the methods that have both. The methods disagree on it if two put it in opposite orders, each by more than any stated margin, and it's otherwise too close to tell if one is within that margin. Signs are counted likewise. A percentage is null where the mean size is within the margin. Agreement between methods doesn't show that they're right.", "quantities": [{"quantity": "the harmonic wavenumber of the highest heavy-atom stretch of N on two A and M, after the step, in cm⁻¹", "methods_and_checks": ["Plane-wave PAW DFT on slabs in VASP 6.6.1, with each method's force constants at its own minimum, for the atoms around the named group alone. In the quantity's name, M stands for an added group's central atom, A for one of the face's own atoms other than C, N, O or a chalcogen, and Hal for a halogen. A mean is over r²SCAN+rVV10's modes of that motion, by our code's assignment, whatever their phase or intensity, so neither it nor a highest mode need be where a member's band peaks. The other methods' modes are matched to those. Anharmonicity, which these values lack, lowers a stretch of H by about 4%, or more if it's hydrogen-bonded. Against 27 measured bands of groups on oxides and nitrides, mostly as powders or films, r²SCAN+rVV10's wavenumbers (with anharmonicity for stretches of H, and otherwise harmonic) are a median 1.5% off, or 27 cm⁻¹, with 11 too high. 25 are within 6%, and the worst is 9% off. Of 24 differences of 20 cm⁻¹ or more between like bands, 19 have the right sign, and their median error is 60%. 2 more measured bands couldn't be matched with a calculated one. 1 hadn't finished, and couldn't turn the verdict. That missed our marks, which were a median of 2.5%, nine in ten within 6%, four signs in five, and differences to 50%."], "members": [{"member": "Cl", "note": "Here it's the highest heavy-atom stretch of N on Hf and two Si.", "r²SCAN+rVV10": 974.0, "rev-vdW-DF2": 937.0, "PBEsol": 944.0, "HSE06-D3(BJ)": 990.0}, {"member": "NEtMe", "note": "Here it's the highest heavy-atom stretch of N on Hf and two Si. Its own record lists a doubt.", "r²SCAN+rVV10": 955.0, "rev-vdW-DF2": 920.0, "PBEsol": 929.0}], "agreement": {"margin": 10.0, "all methods": {"on_each_member's_sign": {"agree": 2, "disagree": 0}, "on_each_pair's_order": {"agree": 1, "disagree": 0}}, "rev-vdW-DF2 against r²SCAN+rVV10": {"on_each_member's_sign": {"agree": 2, "disagree": 0}, "on_each_pair's_order": {"agree": 1, "disagree": 0}, "mean_difference": -36.0, "mean_absolute_difference_as_percent_of_the_mean_size": 3.7, "mean_absolute_difference_in_changes_between_members_as_percent_of_their_mean_size": 10.5}, "PBEsol against r²SCAN+rVV10": {"on_each_member's_sign": {"agree": 2, "disagree": 0}, "on_each_pair's_order": {"agree": 1, "disagree": 0}, "mean_difference": -28.0, "mean_absolute_difference_as_percent_of_the_mean_size": 2.9, "mean_absolute_difference_in_changes_between_members_as_percent_of_their_mean_size": 21.1}}}]}